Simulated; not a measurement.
{"formula": "Sr2Au3Zn2", "space_group": "Cmcm", "property": "Mössbauer parameters", "of": {"nucleus": "197Au"}, "method": {"name": "r²SCAN", "program": "dft", "known_error": "Those of linear gold(I) were 11 to 38% too small, and those of square-planar gold(III) up to 1.9 mm/s off, most of all where the measured one is near zero."}, "notes": ["Spin–orbit coupling is left out, which can move the gradients at and beside Au. In our tests it moved some heavy elements' by next to nothing, and Bi's in Bi₂Se₃ by over half.", "Where the asymmetry is near 1, the signs and Vzz's axis say little.", "The line was fitted to shifts from −1.47 to +2.45 mm/s, so one outside that range may be further off."], "values": {"sites": {"Au1": {"isomer_shift_mm_per_s": null, "quadrupole_splitting_mm_per_s": 2.37, "Vzz_1e21_V_per_m2": 22.4, "asymmetry": 0.06, "Vzz_axis": "along b"}, "Au2": {"isomer_shift_mm_per_s": null, "quadrupole_splitting_mm_per_s": 3.36, "Vzz_1e21_V_per_m2": 27.6, "asymmetry": 0.98}}}, "structure": {"cell": {"a": 4.346, "b": 19.672, "c": 7.586}, "sites": [["Sr", "4c", 0, 0.0578, 0.25], ["Sr", "4c", 0, 0.8422, 0.25], ["Au", "4c", 0, 0.2238, 0.25], ["Au", "8f", 0, 0.4337, 0.0589], ["Zn", "8f", 0, 0.3071, 0.5614]], "relaxed_in": "r²SCAN", "starting_structure": "a calculated one from the Alexandria database"}, "ground_state": {"method": "r²SCAN", "program": "dft", "energy_above_hull_meV_per_atom": 2, "magnetic_order": "none"}, "notes_on_the_results": {"notes": ["The parameters are for atoms at rest. Velocities are for the γ ray of 77.3 keV. The splitting has the sign of eQVzz, for the ground level's tabulated quadrupole moment Q of +547 mb (Stone, IAEA, INDC(NDS)-0833, 2021). A site's number counts its element's sites in the structure's order.", "At Au1 the isomer shift comes out as +5.17 mm/s.", "At Au2 the isomer shift comes out as +6.02 mm/s.", "At Au2 the asymmetry is so near 1 that the quadrupole splitting and Vzz have no sign.", "By Löwdin's projections in the DFT code, Au1's d orbitals hold 9.74 electrons, and dxy + dx²−y² − (dxz + dyz)/2 − dz² is −0.01, with z along the axis of Vzz; Au2's d orbitals hold 9.73 electrons, and dxy + dx²−y² − (dxz + dyz)/2 − dz² is 0.00, with z along the axis of Vzz. These counts move charge from anions to cations, so they compare only between sites with like neighbours, and to about 0.03 electron. A positive imbalance makes Vzz more positive, but uneven p orbitals, which aren't counted, often outweigh it.", "The isomer shift is against a source in Pt, from the density at the nucleus by a straight line that is fitted to the measured shifts of 12 sites. It misses those by nearly a fifth of their range, so the shift isn't given as a value."]}, "run_times": {"this_property": ["r²SCAN single point with electric field gradients (14 atoms, 756 k-points): 98 s on 4 vCPUs (Intel Xeon).", "r²SCAN single point with electric field gradients on a coarser k-mesh as a check (14 atoms, 320 k-points): 55 s on 4 vCPUs (Intel Xeon).", "r²SCAN single point (14 atoms, 320 k-points): 23 s on 16 vCPUs (AMD EPYC).", "Together these used 16 vCPU-minutes."]}}